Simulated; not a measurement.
{"formula": "Cs3MgCd2Cl9", "space_group": "P-3m1", "property": "electric field gradients and quadrupole couplings", "method": {"name": "r²SCAN+rVV10", "program": "dft", "known_error": "In our tests on 74 crystals, 83 quadrupole couplings of various elements lay typically 10% from the measured ones, and within 25% four times in five, though small ones can be far off."}, "notes": ["The gradients are for atoms at rest. Vzz is the tensor's principal value of largest size. A coupling is the size of eQVzz/h, for the isotope's tabulated quadrupole moment Q (Stone, IAEA, INDC(NDS)-0833, 2021). A site's number counts its element's sites in the structure's order.", "The remaining notes are on the crystal's structure and ground state.", "The gap of a halide in r²SCAN+rVV10 is typically 25 to 35% too narrow, by our tests."], "values": {"sites": {"Cs1": {"Vzz_1e21_V_per_m2": -0.119, "asymmetry": 0.0, "isotope": "133Cs", "quadrupole_coupling_size_MHz": 0.0099, "highest_NQR_line_MHz": 0.0021}, "Cs2": {"Vzz_1e21_V_per_m2": 0.081, "asymmetry": 0.0, "isotope": "133Cs", "quadrupole_coupling_size_MHz": 0.0067, "highest_NQR_line_MHz": 0.0014}, "Mg": {"Vzz_1e21_V_per_m2": 0.039, "asymmetry": 0.0, "isotope": "25Mg", "quadrupole_coupling_size_MHz": 0.189, "highest_NQR_line_MHz": 0.057}, "Cd": {"Vzz_1e21_V_per_m2": -0.131, "asymmetry": 0.0}, "Cl1": {"Vzz_1e21_V_per_m2": 12.5, "asymmetry": 0.0, "Vzz_axis": "towards a neighbouring Cd", "isotope": "35Cl", "quadrupole_coupling_size_MHz": 24.8, "highest_NQR_line_MHz": 12.4}, "Cl2": {"Vzz_1e21_V_per_m2": 10.7, "asymmetry": 0.0, "Vzz_axis": "along its bonds to Cd and Mg", "isotope": "35Cl", "quadrupole_coupling_size_MHz": 21.1, "highest_NQR_line_MHz": 10.6}}}, "structure": {"cell": {"a": 7.292, "c": 8.935}, "sites": [["Cs", "1a", 0, 0, 0], ["Cs", "2d", "1/3", "2/3", 0.3319], ["Mg", "1b", 0, 0, 0.5], ["Cd", "2d", "1/3", "2/3", 0.8269], ["Cl", "3e", 0.5, 0, 0], ["Cl", "6i", 0.1625, 0.8375, 0.6614]], "relaxed_in": "r²SCAN+rVV10", "starting_structure": "a calculated one from the Alexandria database"}, "ground_state": {"method": "r²SCAN+rVV10", "program": "dft", "energy_above_hull_meV_per_atom": 4, "magnetic_order": "none"}, "notes_on_the_results": {"notes": ["By Löwdin's projections, Cl1's p orbital along the axis of Vzz holds 1.80 electrons, and the two across it 1.90 each on average; Cl2's p orbital along the axis of Vzz holds 1.83 electrons, and the two across it 1.90 each on average. These counts move charge from anions to cations, so they compare only between sites with like neighbours, and to about 0.03 electron. In our tests an imbalance of under 0.2 electron followed the gradient poorly."]}, "run_times": {"this_property": ["r²SCAN+rVV10 single point with electric field gradients (15 atoms, 5×5×5 k-mesh): 33 s on 4 vCPUs (Intel Xeon).", "r²SCAN+rVV10 single point (15 atoms, 5×5×5 k-mesh): 42 s on 4 vCPUs (Intel Xeon).", "Together these used 5.0 vCPU-minutes."]}}